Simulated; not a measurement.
{"formula": "WSe2", "space_group": "R3m", "property": "piezoelectric response", "method": {"name": "r²SCAN+rVV10, from the Berry phases and stresses of strained cells, the Born charges and the vibrations at Γ, at 0 K, with the response to a field in r²SCAN", "program": "dft", "known_error": "In our tests of r²SCAN on three crystals like wurtzite, d₃₃ was 2 to 20% from the measured one, and a soft crystal's coefficients, or those whose electrons' and atoms' parts largely cancel, can be much further off."}, "notes": ["The coefficients are the independent ones of one domain, in Voigt's notation, with x along a and y in the plane of a and b. e is for a held strain, and d for a free crystal.", "The values leave out spin–orbit coupling.", "The remaining notes are on the crystal's structure and ground state.", "The gap in r²SCAN+rVV10 is typically 20 to 30% too narrow, by our tests.", "With spin–orbit coupling a gap in r²SCAN+rVV10 is usually too narrow, so it needn't be nearer the real one than the gap without."], "caution": "Some of these results are doubtful; see the notes after them.", "values": {"largest_longitudinal_e_C_per_m2": 0.35, "largest_longitudinal_d_pC_per_N": 2.2, "largest_shear_d_pC_per_N": 4.4, "size_of_hydrostatic_d_pC_per_N": 1.7, "largest_longitudinal_g_mV_m_per_N": 33.1, "largest_thickness_coupling_k2_percent": 0.5, "largest_shear_thickness_coupling_k2_percent": 1.2, "largest_clamped_film_e31f_C_per_m2": 0.42, "largest_harvesting_figure_GPa": 1.4, "e_C_per_m2": {"e15": 0.03, "e22": -0.35, "e31": 0.0, "e33": 0.08}, "d_pC_per_N": {"d15": 1.0, "d22": -2.2, "d31": -0.1, "d33": 1.9}, "elastic_constants_GPa": {"C11": 204, "C12": 43.1, "C13": 13.5, "C33": 43.6, "C44": 14.3, "C14": 3.5}}, "structure": {"cell": {"a": 3.302, "c": 19.741}, "sites": [["W", "3a", 0, 0, 0], ["Se", "3a", 0, 0, 0.2491], ["Se", "3a", 0, 0, 0.4177]], "relaxed_in": "r²SCAN+rVV10", "starting_structure": "a calculated one from the Alexandria database"}, "ground_state": {"method": "r²SCAN+rVV10", "program": "dft", "energy_above_hull_meV_per_atom": 0, "magnetic_order": "none"}, "notes_on_the_results": {"notes": ["The longitudinal e is largest in size along (x, y, z) = (0.00, −1.00, 0.06), at +0.35 C/m². Of that, +0.25 comes from the electrons with the atoms held, and +0.10 from the atoms' shifts, which follow the vibration at 248 cm⁻¹ (54% Se and 46% W, by kinetic energy).", "A plate's most nearly longitudinal thickness vibration has a coupling k² of up to 0.5%, with the plate's normal along (x, y, z) = (0.00, −0.99, 0.15). Along it, the static permittivity with the cell held is 14.4, and the stiffness against stretching is 198 GPa. A shear thickness vibration's k² is up to 1.2%, with the normal along a. Its motion is along (x, y, z) = (0.00, 1.00, 0.05), with an e of 0.35 C/m² in size and a stiffness at zero field of 80.5 GPa. The static permittivity along that normal is 14.6.", "In a film that its substrate holds in the plane, the transverse coefficient e₃₁,f, which is the charge on its faces for a stretch in the plane, is up to 0.42 C/m² in size, with the film's normal along (x, y, z) = (0.00, −1.00, 0.04). With that normal, e₃₁,f is −0.42 C/m² for a stretch along (x, y, z) = (1.00, 0.00, 0.00), against −0.02 for one across that. Of the −0.42, −0.30 comes from the electrons with the atoms held, and −0.12 from the atoms' shifts, which follow the vibration at 248 cm⁻¹ (54% Se and 46% W, by kinetic energy). The harvesting figure e₃₁,f²/ε is up to 1.4 GPa, with the normal along (x, y, z) = (0.00, −1.00, 0.09), where the film's relative permittivity is 14.6.", "In size, the largest longitudinal d is 2.2 pC/N, along (x, y, z) = (0.00, −0.99, 0.15). The largest voltage coefficient g of a plate with electrodes on its faces, which is d over the free crystal's permittivity, both along its normal, is 33.1 mV m/N, along c. The largest shear coefficient of any cut is 4.4 pC/N in size, with the field along a, and the shear in a plane that contains the field. The hydrostatic coefficient, which is the polarisation that an equal pressure on all sides gives, is 1.7 pC/N in size. For a field along the polar axis, in whichever sense gives the larger result, the least of the three principal strain coefficients is −0.1 pC/N. That is no further from zero than its error of 0.8 pC/N, so its sign isn't settled."]}, "run_times": {"this_property": ["r²SCAN+rVV10 finite-difference Γ-point phonons with their ground state (3 atoms, 256 k-points): 26 s on 4 vCPUs (AMD EPYC).", "r²SCAN DFPT permittivity and Born charges with their ground state (3 atoms, 256 k-points, further k-points of its own for the field's response): 20 s on 4 vCPUs (AMD EPYC).", "r²SCAN+rVV10 single point with Berry-phase polarisation, 5 runs (3 atoms, 10×10×10 k-mesh): 24 to 44 s each on 4 vCPUs (AMD EPYC), summing to 3.1 min.", "Together these used 16 vCPU-minutes."]}}